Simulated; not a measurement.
{"formula": "Ca5AgGa2", "space_group": "I4/mcm", "property": "orbital make-up of the electronic states", "method": {"name": "r²SCAN, with Löwdin's projections of the states", "program": "our DFT code", "known_error": "In our tests on 61 crystals, our DFT code and VASP agreed within 0.05 eV on a centre and 1 point on a share nine times in ten, but another choice of orbitals often changes a share by 10 to 60% of itself, and typically moves a centre by 0.1 eV, or by 0.3 for an early metal's d and 0.7 for a metal's p."}, "notes": ["Our DFT code projects the states on free atoms' orbitals, made orthogonal by Löwdin's method, and our own script averages over energy, so counts and shares are approximate.", "A shell's centre is the mean energy of the middle 80% of its filled states, over all its element's atoms, and its marks are the means around their 10% and 90% points. Its count includes its share of the bonds, so a formally empty shell has one too.", "Energies are from the Fermi level, and states are counted down to −12 eV, or −17 for Ga 4s and Ga 4p. A shell may have gaps between its marks, so its centre is a mean and needn't be a level. Weight in a distant band can pull a mark far out, and the centre too.", "Densities of states are of both spins, and are converged to about 5%, except beside narrow peaks and in dips. Those at the Fermi level are averaged over about 0.1 eV, so beside a steep edge they take in its tail.", "The rest of the states lies in shells that aren't named, such as most elements' outer s, or in no orbital, as between the atoms. Most metals' empty p shells aren't projected on, so their neighbours' counts and shares take in part of that weight.", "The empty d shell of Ca is projected on for the shares, and not for the counts.", "The d shell of Ca is wide enough to take in part of the neighbours' states, so its weight at the Fermi level can be too high."], "structure": {"cell": {"a": 8.051, "c": 14.5}, "sites": [["Ca", "4c", 0, 0, 0], ["Ca", "16l", 0.171, 0.671, 0.1406], ["Ag", "4a", 0, 0, 0.25], ["Ga", "8h", 0.3829, 0.8829, 0]], "relaxed_in": "r²SCAN", "starting_structure": "a calculated one from the Alexandria database"}, "values": {"filled_shells": {"Ag 4d": {"electrons_per_atom": 9.9, "centre_eV": -4.82, "lower_mark_eV": -4.9, "upper_mark_eV": -4.8}, "Ga 4s": {"electrons_per_atom": 1.6, "centre_eV": -5.82, "lower_mark_eV": -7.3, "upper_mark_eV": -2.6}, "Ga 4p": {"electrons_per_atom": 3.3, "centre_eV": -1.28, "lower_mark_eV": -3.6, "upper_mark_eV": -0.3}}, "states_at_the_fermi_level_per_eV_per_atom": 0.7, "mean_states_per_eV_per_atom_in_ranges_from_the_fermi_level": {"−1.5 to 0 eV": 0.59, "−0.3 to 0 eV": 0.62, "0 to 0.3 eV": 0.88, "0 to 1.5 eV": 0.73}, "shares_at_the_fermi_level_percent": {"Ca 3d": 44, "Ga 4p": 34, "Ga 4s": 1, "the rest": 21}, "states_at_the_fermi_level_per_eV_per_atom_of_its_element": {"Ca 3d": 0.5, "Ag 4d": 0.018, "Ga 4s": 0.017, "Ga 4p": 0.95}}, "ground_state": {"method": "r²SCAN", "program": "our DFT code", "energy_above_hull_meV_per_atom": 15, "magnetic_order": "none"}, "notes_on_the_results": {"notes": ["Within 1.5 eV of the Fermi level the density of states, per eV and atom and averaged over about 0.1 eV, is highest (1.02) at +1.15 eV. Within 1.5 eV of the Fermi level it is lowest (0.35) at −1.45 eV."]}, "run_times": {"this_property": ["Our DFT code, r²SCAN single point with density of states, 2 runs (16 atoms, 5×5×5 k-mesh, 10×10×10 k-mesh for the density of states): 38 to 39 s each on 16 vCPUs (AMD EPYC).", "Of these, the runs added for the analysis of the shells (methods run: r²SCAN) used 10 vCPU-minutes.", "Of these, the runs added for the analysis of the Fermi level (methods run: r²SCAN) used 10 vCPU-minutes.", "A calculation may also rest on runs that weren't added for it."]}}